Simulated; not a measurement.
{"formula": "AgGaSe2", "space_group": "I-42d", "property": "point defect", "of": {"defect": "interstitial Se"}, "method": {"name": "r²SCAN supercell at one k-point, searched from several starting structures in PBEsol, corrected for its size, and set against HSE06's band edges", "program": "VASP 6.6.1, with our DFT code for the band edges and the permittivity, and pydefect 0.10.1 for the correction", "known_error": "This sort of defect wasn't checked systematically, but donors' levels deeper than 0.1 eV were 0.4 eV from measured ones on average, and anion vacancies' 0.6 eV; formation energies were 0.5 eV off for Schottky and Frenkel pairs, nearly all in halides, and a like calculation of neutral oxygen vacancies was 0.8 eV off."}, "notes": ["The remaining notes are on the crystal's structure and ground state.", "r²SCAN puts Cu's and Ag's filled d levels too high, so such a compound's gap is typically 0.6 to 1.1 eV too narrow, and can close."], "caution": "Some of these results are doubtful; see the notes after them.", "structure": {"cell": {"a": 6.016, "c": 10.995}, "sites": [["Ag", "4a", 0, 0, 0], ["Ga", "4b", 0, 0, 0.5], ["Se", "8d", 0.2823, 0.25, 0.125]], "relaxed_in": "r²SCAN", "starting_structure": "a measured one from the Crystallography Open Database"}, "values": {"host_band_gap_eV": 1.4, "stable_charges": [1, 0], "transition_levels": [{"charges": "+1/0", "above_valence_band_eV": 0.36, "below_conduction_band_eV": 1.04}], "formation_energy_with_fermi_level_at_valence_band_top_eV": {"+2": 1.4, "+1": 1.28, "0": 1.64, "-1": 3.85}, "formation_energy_with_fermi_level_in_mid_gap_eV": 1.64, "growth_for_these_energies": {"favours_the_defect": "most", "chemical_potentials_from_elements_at_0_K_eV": {"Se": 0.0}, "in_equilibrium_with": ["elemental Se"]}, "opposite_growth": {"chemical_potentials_from_elements_at_0_K_eV": {"Se": -0.78}, "in_equilibrium_with": ["elemental Ag", "solid GaSe from the Materials Project"], "adds_to_formation_energy_eV": 0.78}, "unpaired_electrons": {"+1": 1, "0": 0}, "capture_of_a_carrier": {"charge_before": 1, "captures": "electron", "zero_phonon_line_eV": 1.04, "relaxation_energy_eV": 0.1, "mean_phonon_energy_meV": null, "huang_rhys_factor": null, "classical_barrier_to_nonradiative_capture_eV": null, "emission_peak_if_radiative_eV": 0.94, "emission_width_at_300_K_eV": 0.17}}, "ground_state": {"method": "r²SCAN", "program": "our DFT code", "energy_above_hull_meV_per_atom": 0, "magnetic_order": "none"}, "notes_on_the_results": {"notes": ["Charges from +2 to −2 were calculated, in a supercell of 48 atoms whose images lie 11.0 Å apart. There, at one mean-value k-point, away from Γ, VASP relaxed 16 defect structures with PBEsol, and then, with r²SCAN, the best at each charge that the defect held. A relaxation stops, often at its first step in the second functional, once it is predicted to gain under 4 meV more in the first or 8 meV in the second, and that gain is counted. One that runs out of steps may have up to 50 meV left. The size correction (after Kumagai and Oba) uses a static permittivity of 10.6.", "Aligned by the mean electrostatic potential, HSE06's valence-band top lies 0.36 eV below r²SCAN's, and its conduction-band bottom 0.23 eV above r²SCAN's, whose gap is 0.81 eV with the supercell's settings. Unless it is said below, a deep level stays put while those edges move, so its depth changes by that edge's shift.", "At a charge of 0, it has 1 Se at 2.32 Å, 1 Ga at 2.35 Å and 1 Ag at 2.72 Å, and one Se atom has moved 1.3 Å away from it. At a charge of +1, with one unpaired electron and 43% of the atoms' spin on two Se, it has 1 Se at 2.28 Å, 1 Ga at 2.43 Å and 1 Ag at 2.67 Å, and one Se atom has moved 1.2 Å away from it.", "At a charge of +2 it or the atoms near it can rearrange, but the best such structure that was found misses being stable by 0.13 eV where it comes nearest: it has 1 Se at 2.30 Å, 1 Ga at 2.49 Å and 1 Ag at 2.60 Å, and one Se atom has moved 1.0 Å away from it.", "At a charge of +1 the defect can capture an electron from the conduction-band bottom, which frees 1.04 eV. The atoms then move, by 10.6 amu^½ Å in mass-weighted distance, and give 0.10 eV to phonons, so the emission peaks at 0.94 eV. Of that relaxation, 0.06 eV is the correction for the cell's size, mostly for the ions' polarisation beyond it. The motion and its forces are only those within the cell. They relax too little within the cell for the phonons' energy to be told from noise, but by a classical estimate the band is 0.17 eV wide at half its height at 300 K. As it came, that energy is 39 meV, for a Huang–Rhys factor of 2.6, which is only for information. The two states' parabolas cross 2.2 eV up, which is the classical barrier to capture without light. Any error in HSE06's gap passes into these energies. With so little relaxation the barrier can't be told from noise either. In our tests in GaN, this method's emission peaks were 0.15 to 0.9 eV too low.", "With the Fermi level at the valence-band top, the formation energy is 5.54 eV at a charge of −2. By these runs that charge is never stable, and in a larger cell the defect may not keep it.", "The level (+1/0) lies inside r²SCAN's own valence band, and would leave the gap if it moved with that edge to HSE06's. Each charge's spin was chosen in PBEsol, at a k-point that splits degenerate levels, so a higher one may be the true one. Only its likeliest places were calculated, so a lower one may have been missed. Only the nearest neighbours are listed, so longer bonds may be left out."]}, "run_times": {"this_property": ["Our DFT code, r²SCAN single point (8 atoms, 75 k-points): 5 s on 4 vCPUs (Intel Xeon 6975P-C).", "Our DFT code, HSE06 single point with band energies (8 atoms, 75 k-points, bands at 2 k-points): 47 s on 16 vCPUs (AMD EPYC).", "Our DFT code, r²SCAN single point with band energies (8 atoms, 5×5×5 k-mesh, bands at 4 k-points): 12 s on 4 vCPUs (AMD EPYC).", "Our DFT code, r²SCAN DFPT Γ-point phonons, permittivity and Born charges with their ground state (8 atoms, 5×5×5 k-mesh, 5×5×5 k-mesh for the density and further k-points of its own for the field's response): 45 s on 16 vCPUs (AMD EPYC).", "pydefect, finite-size charge corrections, 16 runs: 2 to 3 s each on 4 vCPUs (AMD EPYC), summing to 35 s.", "Its runs, timed or not, include those on the perfect crystal, and any on an element, but not those behind its hull of competing phases."]}}